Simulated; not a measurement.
{"formula": "PaPt5", "space_group": "F-43m", "property": "surface energy and work function", "of": {"face": "(1 1 0)", "terminations": ["2 Pt, with PaPt3 at 1.32 Å beneath it as cut", "PaPt3, with 2 Pt at 1.32 Å beneath it as cut"]}, "method": {"name": "r²SCAN on a slab", "program": "dft", "known_error": "In our r²SCAN tests, work functions were 0.2 eV too low on average and up to 0.7 (37 faces of 16 crystals), and five elements' mean surface energies within 21% of measurement; compounds' are untested."}, "notes": ["The slab has no spin, so any moment that Pa would take up at the face is left out.", "The surface stress is rough: in our test on one face of a metal, it went from 0.8 to 1.9 N/m with the mesh and the thickness.", "The cut breaks 33.0 Pt–Pt (2.63 to 3.10 Å) and 22.8 Pa–Pt (3.10 to 3.23 Å) bonds per nm², for the two new faces together.", "The slab's two sides differ, so its energy and stress are their means, and any pair of numbers is in the order of the terminations.", "The slab is bare and stoichiometric. A learned potential (PET-OMat) chose its cut and starting positions, from which r²SCAN relaxed it, with its middle held. A reconstruction may have been missed, and no other thickness was tried.", "The values leave out spin–orbit coupling.", "The remaining notes are on the crystal's structure and ground state.", "Few compounds of Pa have been made, so a missing competing phase is likelier than usual.", "DFT can miss strong correlation in the 5f bands of protactinium, so the real states at the Fermi level may be quite different."], "values": {"mean_surface_energy_J_per_m2": 1.79, "work_function_eV": [4.93, 4.19], "mean_tensile_surface_stress_averaged_over_directions_N_per_m": 1.2, "outer_atoms_move_out_from_slab_middle_A": [{"Pt": -0.19}, {"Pa": -0.32, "Pt": {"least": -0.43, "greatest": -0.2}}]}, "structure": {"cell": {"a": 7.469}, "sites": [["Pa", "4a", 0, 0, 0], ["Pt", "4c", 0.25, 0.25, 0.25], ["Pt", "16e", 0.6245, 0.6245, 0.6245]], "relaxed_in": "r²SCAN", "starting_structure": "a calculated one from the Materials Project", "slab": {"atoms": 30, "thickness_A": 13.2, "surface_cell": {"a": 5.28, "b": 7.47, "gamma": 90.0}}}, "ground_state": {"method": "r²SCAN", "program": "dft", "energy_above_hull_meV_per_atom": 0, "magnetic_order": "none"}, "notes_on_the_results": {"notes": ["Another cut of this face gives 1.85 J/m²."]}, "run_times": {"this_property": ["The learned potential PET-OMat, first guess at the structure, which DFT may not use (6 atoms): 12 s on 4 vCPUs (AMD EPYC).", "The learned potential PET-OMat, screening and relaxations of candidate slabs, 3 runs (at most 112 atoms): from 85 s (1 face) to 4.6 min (7 faces) on 16 vCPUs (AMD EPYC), summing to 7.5 min.", "r²SCAN relaxation in a fixed cell, 6 runs (cell with vacuum): from 27 s (24 atoms, 49 k-points, 5 steps) to 1.9 min (60 atoms, 20 k-points, 6 steps) on 16 vCPUs, summing to 7.2 min.", "r²SCAN single point, 8 runs: from 25 s (24 atoms, 121 k-points, cell with vacuum) to 3.6 min (60 atoms, 48 k-points, cell with vacuum) on 16 vCPUs (AMD EPYC), summing to 11 min.", "r²SCAN single point, 3 runs (6 atoms): from 82 s (1,936 k-points) to 2.6 min (2,200 k-points) on 4 vCPUs (AMD EPYC), summing to 5.5 min.", "Together these used 7.3 vCPU-hours.", "These runs were for 6 cuts of its faces together."]}}